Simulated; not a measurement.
{"formula": "URu2Si2", "space_group": "I4/mmm", "property": "electric field gradients and quadrupole couplings", "method": {"name": "r²SCAN", "program": "dft", "known_error": "In our tests on 74 crystals, none a known magnet or with a U, 83 quadrupole couplings lay typically 10% from the measured ones, but small ones can be far off, and in four salts with nearly degenerate d orbitals Fe's Mössbauer splittings were mostly 1.6 to 3 times too large."}, "notes": ["The gradients are for atoms at rest. Vzz is the tensor's principal value of largest size. A coupling is the size of eQVzz/h, for the isotope's tabulated quadrupole moment Q (Stone, IAEA, INDC(NDS)-0833, 2021).", "Spin–orbit coupling is left out, which can move the gradients at and beside U. In our tests it moved some heavy elements' by next to nothing, and Bi's in Bi₂Se₃ by over half.", "The gradients are those of the magnetic state, whose order, uneven filling of the orbitals or slight distortion can give a site a gradient or an asymmetry that the structure's symmetry forbids. Where it makes a site's atoms differ, the largest is given. An NQR line leaves out the hyperfine field of that order, which would split it.", "The remaining notes are on the crystal's structure and ground state.", "A partly filled 5f shell has several states in r²SCAN, and a calculation can end in one that is up to 0.1 eV per atom above the lowest, with another gap and another ranking of the magnetic orders. In our tests, r²SCAN's volumes for metals with moments on uranium ran from 4% too small to 7% too large.", "DFT can miss strong correlation in the 5f bands of uranium, so the real states at the Fermi level may be quite different.", "r²SCAN can give a metal moments that are too large, or that the real one lacks, and can choose the wrong order."], "caution": "Some of these results are doubtful; see the notes after them.", "structure": {"cell": {"a": 4.165, "c": 9.554}, "sites": [["U", "2a", 0, 0, 0], ["Ru", "4d", 0, 0.5, 0.25], ["Si", "4e", 0, 0, 0.3702]], "relaxed_in": "r²SCAN", "starting_structure": "a measured one from the Crystallography Open Database"}, "values": {"sites": {"U": {"Vzz_1e21_V_per_m2": null}, "Ru": {"Vzz_1e21_V_per_m2": 2.37, "asymmetry": 0.0, "Vzz_axis": "along c", "isotope": "101Ru", "quadrupole_coupling_size_MHz": 26.3, "highest_NQR_line_MHz": 7.9}, "Si": {"Vzz_1e21_V_per_m2": 1.81, "asymmetry": 0.0}}}, "ground_state": {"method": "r²SCAN", "program": "dft", "energy_above_hull_meV_per_atom": 0, "magnetic_order": "ferromagnetic", "kind_of_order_is_decided_in_this_method": false}, "notes_on_the_results": {"notes": ["In 10²¹ V/m², Vzz comes out as −34.0 (asymmetry 0.00) at U. That isn't given as a value, since the f shell may be partly filled, and this calculation can't be relied on for which of its orbitals are filled.", "By Löwdin's projections, Ru's d orbitals hold 7.46 electrons, and dxy + dx²−y² − (dxz + dyz)/2 − dz² is −0.11, with z along the axis of Vzz. These counts move charge from anions to cations, so they compare only between sites with like neighbours, and to about 0.03 electron. A positive imbalance makes Vzz more positive, but uneven p orbitals, which aren't counted, often outweigh it.", "At Si, a coarser mesh of k-points may change the gradient by up to a quarter, or by 0.04 × 10²¹ V/m² where it is small.", "The remaining notes are on the crystal's structure and ground state.", "The ground state's moments on uranium are the spins alone, without the orbital moments that spin–orbit coupling brings. The real moments on uranium, and their order, may be quite different, and in many such metals they vanish.", "The magnetic order is undecided, since the lowest states are too close to rank with confidence."]}, "run_times": {"this_property": ["r²SCAN single point with electric field gradients (5 atoms, 4,800 k-points, spin-polarised): 45 s on 16 vCPUs (AMD EPYC).", "r²SCAN single point with electric field gradients (5 atoms, 2,304 k-points, spin-polarised): 1.7 min on 4 vCPUs (AMD EPYC).", "r²SCAN single point (5 atoms, 1,152 k-points, spin-polarised): 49 s on 4 vCPUs (AMD EPYC).", "Together these used 22 vCPU-minutes."]}}